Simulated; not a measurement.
{"formula": "LiMnFeF6", "space_group": "P321", "property": "refractive index and optical absorption", "method": {"name": "r²SCAN+U by independent particles, moved to HSE06's gap, without excitons, local fields, phonons or spin–orbit coupling", "program": "dft", "known_error": "We have no test on magnets, and in our tests on 54 other crystals with direct gaps over 1.2 eV, it missed the refractive index measured below the gap by 3% on average."}, "notes": ["In a magnet one shift for all transitions is crude, and those within an ion's own shell, which colour many such crystals, are missing.", "The onsets share the error of HSE06's gap. In our tests on 44 magnetic insulators of 3d metals, HSE06 missed the measured gap, mostly an edge of absorption, by 0.7 eV on average, and was usually too wide.", "Coordinates of k are in the reciprocal axes of the conventional cell.", "The remaining notes are on the crystal's structure and ground state.", "In our tests on five chlorides and bromides, the gap in r²SCAN with a U was up to 1.5 eV too narrow. We have tested no fluoride, whose gap may be several eV too narrow.", "r²SCAN+U can choose the wrong magnetic order, or give one to a crystal that really has none."], "caution": "The crystal's structure or ground state is in some doubt; see the notes after the results.", "values": {"refractive_index_at_long_wavelengths": 1.57, "electronic_permittivity": 2.47, "refractive_index_at_589_nm": 1.62, "refractive_index_at_589_nm_by_polarisation": {"across c": 1.62, "along c": 1.61}, "birefringence_at_long_wavelengths": 0.006, "birefringence_at_589_nm": 0.002, "abbe_number": 13, "onset_of_direct_absorption_at_1_per_μm_eV": 3.2, "onset_above_band_gap_eV": 0.04, "onset_of_direct_absorption_at_10_per_μm_eV": 3.28, "direct_absorption_at_589_nm_per_μm": 0, "efficiency_of_an_ideal_solar_cell_0.5_μm_thick_by_direct_absorption_percent": 2.3}, "structure": {"cell": {"a": 8.715, "c": 4.721}, "sites": [["Li", "3e", 0.2959, 0, 0], ["Mn", "3f", 0.6367, 0, 0.5], ["Fe", "1b", 0, 0, 0.5], ["Fe", "2d", "1/3", "2/3", 0.9997], ["F", "6g", 0.0993, 0.8849, 0.7271], ["F", "6g", 0.1213, 0.5415, 0.7697], ["F", "6g", 0.2213, 0.7689, 0.2265]], "relaxed_in": "r²SCAN+U (U = 1.7 eV on Mn and 2.5 eV on Fe)", "starting_structure": "a calculated one from the Materials Project"}, "ground_state": {"method": "r²SCAN+U", "program": "dft", "energy_above_hull_meV_per_atom": 12, "magnetic_order": "ferrimagnetic"}, "notes_on_the_results": {"notes": ["Every transition is moved up by 1.08 eV, which makes the least direct gap 3.17 eV, as in HSE06. That is also its band gap, to within 0.02 eV.", "The transition across r²SCAN+U's least direct gap, at a point near k = (0.02, 0, 0.11), is weak: its Kane energy 2|p|²/m is 0.01 eV, as a mean over polarisations (0.02 across c and 0.01 along c). That is summed over the 3 transitions within about 0.03 eV of the lowest. No transition at that point up to 3.0 eV higher has a mean Kane energy of 1 eV.", "Up to 10 eV, the mean ε₂, smoothed, has 6 peaks, of which the lowest in energy and the most prominent are 1.7 at 3.4 eV, 1.7 at 4.5 eV, 0.56 at 5.7 eV and 1.3 at 7.7 eV.", "Sunlight (AM1.5G) offers 1.2 mA/cm² above the band gap of 3.16 eV, of which a film 500 nm thick on a mirror, with no reflection at its front, absorbs 0.9. With only the radiative loss of a perfect absorber with that gap, a film's efficiency would be 2.3%.", "The remaining notes are on the crystal's structure and ground state.", "The crystal lies 12 meV per atom above another structure of this formula, one from the Materials Project in space group P321 too but with its atoms arranged differently."]}, "run_times": {"this_property": ["HSE06 single point with band energies (27 atoms, 36 k-points, bands at 7 k-points, spin-polarised): 3.1 min on 16 vCPUs (AMD EPYC).", "r²SCAN+U single point with independent-particle optics, 2 runs (27 atoms, 180 k-points, spin-polarised): 1.9 min (1 k-point for the optics, 67 empty bands) and 32 min (102 empty bands) on 16 vCPUs (AMD EPYC).", "Together these used 9.8 vCPU-hours."]}}